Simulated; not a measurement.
{"formula": "Ca2MnIr3", "space_group": "R-3m", "property": "surface energy and work function", "of": {"face": "(1 0 -1 1)", "termination": "half a plane of Ir, with Ca at 0.54 Å beneath it as cut"}, "method": {"name": "r²SCAN on a slab", "program": "dft", "known_error": "In our r²SCAN tests on four faces of Fe and Ni, work functions were 0.25 to 1.0 eV too low, and Fe's mean surface energy matched measurement; other magnets' are untested."}, "notes": ["The slab was started in the crystal's magnetic order, and no other was tried at the face.", "The surface stress is rough: in our test on one face of a metal, it went from 0.8 to 1.9 N/m with the mesh and the thickness.", "The moments are sizes, for each element's outermost atoms, however deep those lie. Each is within a sphere whose radius is about 0.4 of its atom's shortest bond, so a change in that bond at the face changes the value by that alone.", "The cut leaves half of one plane on each side, and a face that ends in a whole plane can have very different values.", "The cut breaks 28.8 Ca–Ir (3.06 to 3.13 Å), 12.4 Ca–Ca (3.08 to 3.33 Å), 8.2 Ca–Mn (3.18 Å), 8.2 Ir–Ir (2.72 Å) and 4.1 Mn–Ir (2.61 Å) bonds per nm², for the two new faces together.", "The slab is bare and stoichiometric. A learned potential (PET-OMat) chose its cut and starting positions, from which r²SCAN relaxed it. A reconstruction may have been missed, and no other thickness was tried.", "The values leave out spin–orbit coupling.", "The remaining notes are on the crystal's structure and ground state.", "r²SCAN can give a metal moments that are too large, or that the real one lacks, and can choose the wrong order."], "caution": "The crystal's structure or ground state is in some doubt; see the notes after the results.", "values": {"surface_energy_J_per_m2": 1.52, "work_function_eV": 2.69, "tensile_surface_stress_averaged_over_directions_N_per_m": 1.9, "outer_atoms_move_out_from_slab_middle_A": {"Ir": -0.22}, "moment_within_spheres_of_topmost_atoms_μB": {"Mn": 3.69}, "their_moment_within_spheres_in_the_crystal_μB": {"Mn": 3.61}}, "structure": {"cell": {"a": 5.446, "c": 12.493}, "sites": [["Ca", "6c", 0, 0, 0.3769], ["Mn", "3a", 0, 0, 0], ["Ir", "9d", 0.5, 0, 0.5]], "relaxed_in": "r²SCAN", "starting_structure": "a calculated one from the Alexandria database", "slab": {"atoms": 72, "thickness_A": 13.2, "surface_cell": {"a": 8.89, "b": 10.92, "gamma": 90.0}}}, "ground_state": {"method": "r²SCAN", "program": "dft", "energy_above_hull_meV_per_atom": 0, "magnetic_order": "antiferromagnetic"}, "notes_on_the_results": {"notes": ["Another cut of this face gives 1.55 J/m², as the mean of its two sides.", "The remaining notes are on the crystal's structure and ground state.", "In its magnetic order, a distortion strains the crystal by up to 0.3%, which is averaged out in the structure that is given."]}, "run_times": {"this_property": ["The learned potential PET-OMat, first guess at the structure, which DFT may not use (12 atoms): 11 s on 4 vCPUs (AMD EPYC).", "The learned potential PET-OMat, screening and relaxations of candidate slabs, 3 runs (at most 96 atoms): from 58 s (1 face) to 3.5 min (12 faces) on 16 vCPUs (AMD EPYC), summing to 5.5 min.", "r²SCAN relaxation in a fixed cell, 6 runs (spin-polarised, cell with vacuum): from 91 s (24 atoms, 49 k-points, 5 steps) to 11 min (72 atoms, 20 k-points, 8 steps) on 16 vCPUs (AMD EPYC), summing to 33 min.", "r²SCAN single point, 11 runs (spin-polarised): from 49 s (12 atoms, 990 k-points) to 7.3 min (72 atoms, 35 k-points, cell with vacuum) on 16 vCPUs (AMD EPYC), summing to 26 min.", "Together these used 17 vCPU-hours.", "These runs were for 6 cuts of its faces together."]}}